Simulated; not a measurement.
{"formula": "LiCd3PS6", "space_group": "Cc", "property": "relaxed structure and formation energy", "method": {"name": "r²SCAN", "program": "dft", "known_error": "On compounds other than oxides and halides in our tests, it missed measured formation enthalpies by 0.06 eV per atom and volumes by 1.6% on average. Its competing phases and elements may have used any of our builds. Put on one zero, their energies agreed within 0.13 meV per atom in nine of ten, but about one magnetic run in fifty ended in another state."}, "notes": ["A learned potential took the relaxation's first steps, and DFT finished it. No distortion of lower symmetry was looked for, except any that an order of spins or orbitals brings, so the crystal may be unstable against one.", "The hull is built from a list of measured and predicted phases of these elements, in the same method. Most of those were relaxed by a learned potential and then loosely by DFT, which in a few left the potential's cell as it was.", "A label such as Cd1 counts that element's sites, in the structure's order.", "The formation energy is relative to bcc Li, hcp Cd, black P (measured enthalpies usually start from red P or else from white P, which lies higher) and orthorhombic S₈.", "Our list of phases has no other structure of this formula, so none was compared.", "The gap in r²SCAN is typically 20 to 30% too narrow, by our tests."], "values": {"formation_energy_eV_per_atom": -0.775, "energy_above_hull_meV_per_atom": 0, "cohesive_energy_eV_per_atom": 3.13, "band_gap_eV": 2.48, "gap_is_direct": true, "least_direct_gap_eV": 2.48, "density_g_per_cm3": 3.78, "volume_Å3_per_atom": 22.65, "magnetic_order": "none", "dimensions_of_bonding": 3, "is_polar": true, "nearest_neighbours_Å": {"P–S": 2.04, "Li–S": 2.42, "Cd–S": 2.48}, "neighbours": {"Li": "5 S at 2.42 to 3.07 Å [distorted LiS₅ trigonal bipyramid]", "Cd1 and Cd3": "4 S at 2.48 to 2.76 Å [CdS₄, with angles of 91 to 128°]", "Cd2": "5 S (4 at 2.48 to 2.72 and 1 at 3.31 Å) [1 more S at 3.65 Å]", "P": "4 S (1 at 2.04, 2 at 2.05 and 1 at 2.07 Å)", "S1": "1 P at 2.05 Å, 1 Li at 2.51 Å and 2 Cd at 2.60 and 3.31 Å", "S2 and S4": "1 Li at 2.42 to 2.43 Å and 3 Cd at 2.48 to 2.51 Å", "S3": "1 P at 2.05 Å and 2 Cd at 2.68 and 2.76 Å", "S5": "1 P at 2.07 Å, 2 Cd at 2.61 and 2.72 Å and 1 Li at 3.07 Å", "S6": "1 P at 2.04 Å, 1 Cd at 2.63 Å and 1 Li at 2.76 Å"}, "shortest_distances_of_other_pairs_Å": {"Li–P": 3.36, "Cd–P": 3.56, "Cd–Cd": 3.77, "Li–Cd": 3.83}, "lowest_mixture_of_other_formulas": [{"formula": "LiCdPS4", "space_group": "I-4", "share_of_atoms": 0.636, "formation_energy_eV_per_atom": -0.753, "structure_is_from": "OQMD"}, {"formula": "CdS", "space_group": "P6_3mc", "share_of_atoms": 0.364, "formation_energy_eV_per_atom": -0.81, "structure_is_from": "the Materials Project"}], "energy_above_that_mixture_meV_per_atom": -1}, "structure": {"cell": {"a": 12.332, "b": 6.985, "c": 12.388, "beta": 110.93}, "sites": [["Li", "4a", 0, 0.1831, 0], ["Cd", "4a", 0.1385, 0.4342, 0.3546], ["Cd", "4a", 0.2837, 0.0913, 0.8551], ["Cd", "4a", 0.3101, 0.3638, 0.1562], ["P", "4a", 0.0627, 0.2673, 0.5972], ["S", "4a", 0.0162, 0.0309, 0.6683], ["S", "4a", 0.1764, 0.2567, 0.9643], ["S", "4a", 0.2405, 0.2602, 0.65], ["S", "4a", 0.3142, 0.2583, 0.3493], ["S", "4a", 0.4943, 0.2665, 0.9195], ["S", "4a", 0.4979, 0.0117, 0.6402]], "relaxed_in": "r²SCAN", "before_relaxation": {"source": "a calculated one from the Open Quantum Materials Database", "space_group": "Cc", "cell": {"a": 12.325, "b": 6.957, "c": 12.381, "beta": 110.73}, "sites": [["Li", "4a", 0, 0.1835, 0], ["Cd", "4a", 0.137, 0.434, 0.3511], ["Cd", "4a", 0.2858, 0.0924, 0.8524], ["Cd", "4a", 0.3105, 0.3639, 0.1529], ["P", "4a", 0.0635, 0.2645, 0.5944], ["S", "4a", 0.0181, 0.0281, 0.6683], ["S", "4a", 0.1752, 0.2547, 0.9617], ["S", "4a", 0.2417, 0.2569, 0.6452], ["S", "4a", 0.316, 0.2605, 0.348], ["S", "4a", 0.4945, 0.2744, 0.9165], ["S", "4a", 0.4974, 0.0119, 0.6357]]}}, "notes_on_the_results": {"notes": ["Through its 5 S, Li shares an edge with 1 P, and corners with 11 Cd and 1 P. Through its 4 S, Cd1 shares corners with 4 Li, 5 Cd (Cd–S–Cd 98 to 111°) and 2 P. Through its 5 S, Cd2 shares an edge with 1 P, and corners with 4 Li, 7 Cd (Cd–S–Cd 98 to 136°) and 1 P. Through its 4 S, Cd3 shares corners with 3 Li, 6 Cd (Cd–S–Cd 99 to 136°) and 2 P. Through its 4 S, P shares edges with 1 Li and 1 Cd, and corners with 1 Li and 5 Cd.", "The relaxed crystal is itself among the listed phases, one from OQMD.", "No moments survive from a start with parallel spins.", "The band gap is direct, at Γ."]}, "run_times": {"relaxation_and_ground_state": ["The learned potential PET-MAD, first guess at the structure, which DFT may not use (22 atoms): 16 s on 4 vCPUs (AMD EPYC).", "r²SCAN single point, 2 runs (22 atoms): 19 s (24 k-points, spin-polarised) and 22 s (81 k-points) on 16 vCPUs (Intel Xeon).", "r²SCAN relaxation (22 atoms, 24 k-points, 7 steps): 23 s on 16 vCPUs (Intel Xeon).", "r²SCAN single point with band energies (22 atoms, 24 k-points, bands at 54 k-points): 10 s on 16 vCPUs (AMD EPYC).", "r²SCAN single point with band energies (22 atoms, 24 k-points, bands at 5 k-points): 34 s on 4 vCPUs (Intel Xeon).", "Together these used 23 vCPU-minutes."]}}